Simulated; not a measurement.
{"formula": "ZrSiS", "space_group": "P4/nmm", "property": "sound speeds, the Debye temperature, and rough estimates of the thermal conductivity", "method": {"name": "Christoffel's equation for sound, starting from the crystal as relaxed in r²SCAN+D4", "program": "dft", "run_in": "r²SCAN+D4", "by_quantity": ["Debye temperature, longitudinal speed of sound, transverse speed of sound: r²SCAN+D4, from the elastic constants"], "in_general": "The elastic constants, from strained cells in the ground state's own method, give the speeds and the Debye temperature. Cahill's model gives the conductivity of a glass, and Slack's formula a rough one for the crystal, with no scattering calculated and the anharmonicity guessed from Poisson's ratio. In our test on 51 measured crystals, with r²SCAN's elastic constants, Slack's was typically off by a factor of 2.6, either way. The ground state's own program gives the stresses. Our own scripts fit the elastic constants to them, and apply the published formulas."}, "values": {"longitudinal_sound_speed_of_a_polycrystal_in_km/s": 7.34, "shear_sound_speed_of_a_polycrystal_in_km/s": 4.43, "Debye_mean_of_the_sound_speeds_in_km/s": 4.88, "highest_sound_speed_in_any_direction_in_km/s": 7.92, "lowest_sound_speed_in_any_direction_in_km/s": 4.0, "acoustic_impedance_of_a_polycrystal_in_MRayl": 36.3, "Debye_temperature_from_the_elastic_constants_in_K": 565, "least_lattice_thermal_conductivity_at_300_K_by_Cahill's_model_in_W/(m_K)": 1.12, "lattice_thermal_conductivity_at_300_K_by_Slack's_formula_in_W/(m_K)": null}, "structure": {"origin_choice": 2, "cell": {"a": 3.541, "c": 8.113}, "sites": [["Zr", "2c", 0.25, 0.25, 0.2689], ["Si", "2a", 0.75, 0.25, 0], ["S", "2c", 0.25, 0.25, 0.6224]], "relaxed_in": "r²SCAN+D4", "starting_structure": "a measured one from the Crystallography Open Database"}, "notes_on_the_results": {"notes": ["Sound, from the elastic constants by the DFT code's r²SCAN+D4: in a polycrystal 7.34 km/s lengthwise and 4.43 in shear, from a bulk modulus of 137 GPa, a shear modulus of 97.1 GPa and a density of 4.94 g/cm³. Its acoustic impedance is 36.3 MRayl.", "The three waves' speeds in km/s are 7.50, 5.20 and 4.34 along a; 6.49, 4.34 and 4.34 along c. Over all directions they range from 4.00 to 7.92.", "Debye temperature: 565 K, from a mean speed of 4.88 km/s, which is over the single crystal's directions and weights the slowest waves most.", "Cahill's model gives 1.12 W/(m K) at 300 K for the conductivity that its lattice would have as a glass, which is roughly the least that it could have.", "In r²SCAN+D4 it is a metal, whose electrons carry and scatter heat, so Slack's estimate is left out.", "A scan of these strained cells with the program dftd4 found no sharp step in D4."]}, "run_times": {"this_calculation": ["r²SCAN+D4 relaxation in a fixed cell for the elastic constants, 5 runs (6 atoms, 3,249 k-points): from 17 s (3 steps) to 2.5 min (5 steps) on 16 vCPUs, summing to 5.6 min.", "dftd4, D4 dispersion coefficients under strain (6 atoms): 1 s on 4 vCPUs (AMD EPYC).", "Together these used 90 vCPU-minutes."]}}